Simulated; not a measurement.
{"material": "CrB₂ on CdZnTe₂(001)", "family": "semiconductors under one contact", "design": {"semiconductor": "CdZnTe2", "face": "(001)", "contact": "CrB2"}, "method": "Our DFT code. The contact is strained by up to 7% to fit the semiconductor's face, in up to eight orientations. For each, the learned potential PET-MAD searches where the two crystals end and how their outer atoms lie. Cells are ranked by its interface energy plus its energy for straining 1 nm of the contact. The lowest four, of those within 0.4 J/m² of the lowest, are relaxed in r²SCAN with PAW at 480 eV. Each alternates semiconductor and contact, with no vacuum and two interfaces, which are searched separately. Unless the face is polar, its barrier is the mean of the two. The electrostatic potential in the semiconductor's middle places the bulk's HSE06 band edges against r²SCAN's Fermi level, and the result is the mean over the cells. A cell's k-mesh is shifted to leave out the zone's centre and its other high-symmetry points, so that r²SCAN's narrow gap holds the Fermi level back less. VASP supplied the edges' small steps from the k-mesh to the true extrema, and the valence edge's rise by spin–orbit coupling.", "check_against_measurements": {"summary": "The calculated electron barriers were compared with 84 published values, for cleanly laid metals and a few silicides on 16 semiconductors, and their difference between two semiconductors under one contact was 0.42 eV off (root mean square), or 0.38 eV without two partly finished cases. Diamond, SiC, GaN and ZnO were then set aside, as their barriers had been 0.6 to 1.2 eV off in separate checks of changing the contact, and on the other eleven it was 0.30 eV off, against 0.58 eV for predicting none, with barriers that were 0.16 eV too low on average, and nearly 0.4 eV on ZnS, ZnTe and CdTe. The difference between two contacts on one III–V crystal was worse than predicting none, and so was that between two nitrides or other such compounds on Si or Ge. On Ge, counting a later comparison, six of the seven contacts that were calculated under 0.35 eV measure 0.49 to 0.60. The ordered alloys, InAs, GaSb, AlSb, AlP, BP, BAs, BeTe, CdSe, the polar faces of CdS, compound contacts on any of these but Si and Ge, hole barriers, interface energies and the effect of changing the face are unchecked.", "properties": {"electron barrier": {"bar": "missed, with an error in a change of 0.42 eV, against a bar of 0.40 and 1.50 for predicting no change, once two partly finished cases are counted", "least_change_taken_as_resolved": "0.45 eV"}}, "failed": {"a barrier's change between two contacts on one III–V crystal": "an error in a change of 0.22 eV, against a bar of 0.40 and 0.17 for predicting no change", "a barrier's change between two nitrides or other such compounds on Si or Ge": "an error in a change of 0.36 eV, against a bar of 0.40 and 0.26 for predicting no change"}}, "no_result": "1 of its 1 cells gave no result, as their electrons didn't reach self-consistency, their distances or energies were impossible, or their runs were lost.", "run_times": ["structure search with the learned potential PET-MAD, 2 runs (97 to 213 atoms): 788 to 1,454 s each on 16 vCPUs (AMD EPYC).", "r²SCAN relaxation in our DFT code (213 atoms): 12,415 s on 16 vCPUs (AMD EPYC).", "a step, with no result: 27,034 s on 60 vCPUs (Intel Xeon)."]}